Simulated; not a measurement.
{"formula": "GaVO4", "space_group": "C2/m", "property": "point defect", "of": {"defect": "Ga on V's site"}, "method": {"name": "r²SCAN supercell at one k-point, searched from several starting structures in PBEsol, relaxed in VASP, given its energies by single points in our DFT code, corrected for its size, and set against HSE06's band edges", "program": "VASP 6.6.1 for the supercells' structures, with our DFT code for their energies, our DFT code for the band edges and the permittivity, and pydefect 0.10.1 for the correction", "known_error": "This sort of defect wasn't checked systematically, but donors' levels deeper than 0.1 eV were 0.4 eV from measured ones on average, and anion vacancies' 0.6 eV; formation energies were 0.5 eV off for Schottky and Frenkel pairs, nearly all in halides, and a like calculation of neutral oxygen vacancies was 0.8 eV off. All those tests but the oxygen vacancies' had VASP's energies for the supercells, and not our DFT code's. The cells weren't relaxed again in our DFT code, which would usually change the energies only slightly. A capture's relaxation and emission peak are more sensitive to that."}, "notes": ["Charges from 0 to −2 were calculated, in a supercell of 96 atoms whose images lie 9.8 Å apart. There, at one mean-value k-point, away from Γ, VASP relaxed ten defect structures with PBEsol, and then, with r²SCAN, the best at each charge that the defect held. A relaxation stops, often at its first step in the second functional, once it is predicted to gain under 4 meV more in the first or 8 meV in the second, and that gain is counted. One that runs out of steps may have up to 50 meV left. The size correction (after Kumagai and Oba) uses a static permittivity of 16 to 75 by axis.", "Each charge's spin was chosen at a k-point that splits degenerate levels, and in PBEsol unless another came close there, so a higher one may be the true one. Only the nearest neighbours are listed, so longer bonds may be left out. In such a compound of V, HSE06's gap may be too wide as well as too narrow, and the levels' depths err with it. The edges' error also passes into the formation energies of charged states, and of those with a shallow or localised carrier.", "The remaining notes are on the crystal's structure and ground state.", "In our tests on thirteen oxides of pentavalent V, the gap in r²SCAN was from 13% narrower than the measured one to 30% wider, and more often wider."], "caution": "Some of these results are doubtful; see the notes after them.", "structure": {"cell": {"a": 12.028, "b": 3.615, "c": 6.548, "beta": 107.58}, "sites": [["Ga", "4i", 0.1991, 0, 0.3076], ["V", "4i", 0.0996, 0, 0.7348], ["O", "4i", 0.0488, 0, 0.3491], ["O", "4i", 0.1366, 0, 0.9978], ["O", "4i", 0.2557, 0, 0.6515], ["O", "4i", 0.3712, 0, 0.3046]], "relaxed_in": "r²SCAN", "starting_structure": "a calculated one from the Alexandria database"}, "values": {"host_band_gap_eV": 3.71, "stable_charges": [0, -1, -2], "further_charges_may_be_stable": true, "transition_levels": [{"charges": "0/-1", "above_valence_band_eV": 0.97, "below_conduction_band_eV": 2.74}, {"charges": "-1/-2", "above_valence_band_eV": 1.76, "below_conduction_band_eV": 1.95}], "formation_energy_with_fermi_level_at_valence_band_top_eV": {"0": 4.07, "-1": 5.04, "-2": 6.8}, "formation_energy_with_fermi_level_in_mid_gap_eV": 3.09, "growth_for_these_energies": {"favours_the_defect": "most", "chemical_potentials_from_elements_at_0_K_eV": {"Ga": -3.57, "V": -5.93}, "in_equilibrium_with": ["the phases into which the crystal would decompose, in its place", "O₂ gas at 1000 K and 1 bar", "solid Ga₂O₃ from the Materials Project", "solid GaV₃O₉ from Alexandria"]}, "opposite_growth": {"chemical_potentials_from_elements_at_0_K_eV": {"Ga": -3.07, "V": -5.1}, "in_equilibrium_with": ["the phases into which the crystal would decompose, in its place", "solid Ga₂O₃ from the Materials Project", "solid GaV₃O₉ from Alexandria", "solid V₆O₁₃ from the Materials Project"], "adds_to_formation_energy_eV": 0.33}, "unpaired_electrons": {"0": 2, "-1": 1, "-2": 0}, "capture_of_a_carrier": {"charge_before": -1, "captures": "electron", "zero_phonon_line_eV": 1.95, "relaxation_energy_eV": 1.08, "mean_phonon_energy_meV": 48, "huang_rhys_factor": 22.7, "classical_barrier_to_nonradiative_capture_eV": 0.18, "emission_peak_if_radiative_eV": 0.87, "emission_width_at_300_K_eV": 0.63}}, "ground_state": {"method": "r²SCAN", "program": "our DFT code", "energy_above_hull_meV_per_atom": 24, "magnetic_order": "none"}, "notes_on_the_results": {"notes": ["Aligned by the mean electrostatic potential, HSE06's valence-band top lies 0.69 eV below r²SCAN's, and its conduction-band bottom 0.50 eV above r²SCAN's, whose gap is 2.53 eV with the supercell's settings. Unless it is said below, a deep level stays put while those edges move, so its depth changes by that edge's shift.", "The formation energies and levels are from single points in our DFT code with r²SCAN, at the same k-point, on the structures that VASP relaxed: the perfect cell's and the defect's at charges of 0, −1 and −2. The elements' energies are our DFT code's too, as the chemical potentials are. The structures, the spins, the orbitals that decide which states count and the relaxation that follows a capture are VASP's. So are r²SCAN's own gap and band edges above, and the energy by which the perfect crystal traps a carrier, which therefore compares only roughly with the energies here.", "At a charge of −2, it has 5 O at 1.76 to 2.09 Å, where V had 5 O at 1.64 to 2.11 Å. At a charge of −1, with one unpaired electron and 79% of the atoms' spin on one O, it has 6 O at 1.82 to 2.17 Å, where V had 5 O at 1.64 to 2.11 Å. At a charge of 0, with two unpaired electrons and 56% of the atoms' spin on two O, it has 6 O at 1.88 to 2.18 Å, where V had 5 O at 1.64 to 2.11 Å.", "These energies put the crystal 9 meV per atom above its competing phases of other formulas, which is within the functional's error, so it is taken as level with them, which narrows the chemical potentials' range or fixes them.", "At a charge of −1 the defect can capture an electron from the conduction-band bottom, which frees 1.95 eV. The atoms then move, by 2.6 amu^½ Å in mass-weighted distance, and give 1.08 eV to phonons, so the emission peaks at 0.87 eV. Of that relaxation, 0.30 eV is the correction for the cell's size, mostly for the ions' polarisation beyond it. The motion and its forces are only those within the cell. By the forces that set off that motion, the phonons' mean energy is 48 meV, and so the Huang–Rhys factor is 23. That makes the band 0.53 eV wide at half its height in the cold, and 0.63 eV at 300 K. The two states' parabolas cross 0.18 eV up, which is the classical barrier to capture without light. Any error in HSE06's gap passes into these energies. Stiff modes rule the phonons' mean energy, so the Huang–Rhys factor is a lower bound. The electron is taken from its band's edge, though by this method it first traps itself in this crystal, by 0.50 eV, which would lower the zero-phonon line by as much. In our tests in GaN, this method's emission peaks were 0.15 to 0.9 eV too low.", "No run was made at a positive charge, since the search stops where PBEsol shows no level of the defect's own for more holes, so such a state isn't ruled out.", "O₂ is taken as no richer than at 1000 K and 1 bar, and all else is at 0 K. With the Fermi level less than 0.31 eV below the conduction-band bottom its energy is below zero, so it would form until it had pushed the Fermi level back.", "The remaining notes are on the crystal's structure and ground state.", "The crystal lies 24 meV per atom above another structure of this formula, one built by analogy with a form of InVO₄, in space group Cmcm."]}, "run_times": {"this_property": ["Our DFT code, r²SCAN single point (12 atoms, 80 k-points): 9 s on 4 vCPUs (Intel Xeon).", "Our DFT code, HSE06 single point with band energies (12 atoms, 80 k-points, bands at 7 k-points): 1.8 min on 16 vCPUs (Intel Xeon).", "Our DFT code, r²SCAN single point with band energies (12 atoms, 196 k-points, bands at 4 k-points): 8 s on 4 vCPUs (Intel Xeon).", "Our DFT code, r²SCAN DFPT Γ-point phonons, permittivity and Born charges with their ground state (12 atoms, 108 k-points, further k-points of its own for the field's response): 27 s on 16 vCPUs (AMD EPYC).", "pydefect, finite-size charge corrections, 9 runs: 2 to 4 s each on 4 vCPUs (AMD EPYC), summing to 30 s.", "Our DFT code, r²SCAN single point, 4 runs (96 atoms, 1 k-point): from 79 s (charged cell) to 2.5 min (spin-polarised) on 4 vCPUs (Intel Xeon), summing to 7.2 min.", "Its runs, timed or not, include those on the perfect crystal, and any on an element, but not those behind its hull of competing phases."]}}